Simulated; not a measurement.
{"formula": "Hf3Ti2Ge3", "space_group": "P6_3/mcm", "property": "Bader charges", "method": {"name": "r²SCAN, with Bader's analysis of the density", "program": "our DFT code", "known_error": "In our tests on over 100 crystals, our DFT code's and VASP's mean charges of an element differed by 0.01 e in the median, and by about 0.3 e at most, in perchlorates, where our DFT code's match a calculation with all the electrons."}, "notes": ["A Bader charge is not an oxidation state: in a salt it's usually smaller, and in an alloy it also counts how the atoms share the space.", "Our own script averages the atoms' charges, and gives any maximum of the density on a bond between two like atoms of a non-metal or metalloid to those atoms.", "Electrons between the atoms, as in an electride, count as an atom's unless the density has a maximum there.", "The values leave out spin–orbit coupling."], "structure": {"cell": {"a": 7.806, "c": 5.332}, "sites": [["Hf", "6g", 0.2508, 0, 0.25], ["Ti", "4d", "1/3", "2/3", 0], ["Ge", "6g", 0.6042, 0, 0.25]], "relaxed_in": "r²SCAN", "starting_structure": "a calculated one from the Open Quantum Materials Database"}, "values": {"mean_charges_e": {"Hf": 1.15, "Ti": 1.08, "Ge": -1.87}, "mean_basin_volumes_Å3": {"Hf": 16.8, "Ti": 11.2, "Ge": 22.7}}, "ground_state": {"method": "r²SCAN", "program": "our DFT code", "energy_above_hull_meV_per_atom": 0, "magnetic_order": "none"}, "run_times": {"this_property": ["Our DFT code, r²SCAN single point with Bader charges (16 atoms, 490 k-points): 60 s on 4 vCPUs (AMD EPYC)."]}}